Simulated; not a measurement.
{"formula": "Li2AgUBr8", "space_group": "P-1", "property": "altermagnetism and spin splitting", "method": {"name": "r²SCAN+U (U = 1 eV on uranium)", "program": "dft", "known_error": "Its classing of a given order agreed with a second analysis for all 137 antiferromagnets in our tests, so it is as sure as the calculated order and structure."}, "notes": ["These values belong to the calculated collinear order, which may well not be the real one, and another order would have others.", "In the calculated order, spins are opposed in all of the U–U pairs at 6.76 Å and in none at 7.13 Å. The real crystal's pattern can be another.", "The values leave out spin–orbit coupling.", "The remaining notes are on the crystal's structure and ground state.", "The moments on uranium are the spins alone, without the orbital moment, which opposes the spin and is usually as large or larger. The real moments on uranium, and their order, may be quite different, or they may vanish.", "In our tests on UO₂, CeO₂ and CeF₃, the gap in r²SCAN+U was about 1 to 3 eV too narrow (against the measured gaps in Chen and Kaltsoyannis, J. Phys. Chem. C 126, 11426, 2022; Lukens et al., Chemical Science, 2023; and Itoh et al., Journal of Luminescence, 2009).", "r²SCAN+U can choose the wrong magnetic order, or give one to a crystal that really has none."], "caution": "The crystal's structure or ground state is in some doubt; see the notes after the results.", "structure": {"cell": {"a": 6.758, "b": 7.127, "c": 9.365, "alpha": 64.04, "beta": 78.94, "gamma": 71.47}, "sites": [["Li", "2i", 0.437, 0.5265, 0.8345], ["Ag", "1a", 0, 0, 0], ["U", "1g", 0, 0.5, 0.5], ["Br", "2i", 0.0914, 0.8799, 0.342], ["Br", "2i", 0.089, 0.4766, 0.7823], ["Br", "2i", 0.3816, 0.805, 0.9442], ["Br", "2i", 0.4015, 0.2947, 0.4526]], "relaxed_in": "r²SCAN+U (U = 1 eV on uranium)", "starting_structure": "a calculated one from the Alexandria database"}, "values": {"is_altermagnet": false, "largest_spin_moment_within_a_sphere_μB": 1.28}, "ground_state": {"method": "r²SCAN+U", "program": "dft", "energy_above_hull_meV_per_atom": 42, "magnetic_order": "antiferromagnetic", "kind_of_order_is_decided_in_this_method": false}, "notes_on_the_results": {"notes": ["It isn't an altermagnet, since a translation takes one spin's atoms to the other's, which makes the two spins' bands the same at every k-point. None of the orders that were searched is one.", "The remaining notes are on the crystal's structure and ground state.", "Started from a learned potential's guess instead, DFT relaxes the crystal into another form, with space group P2/m and 30.91 Å³ per atom, which is 13 meV per atom lower, and which the energy above the hull doesn't count.", "The magnetic order is undecided, since the lowest states are too close to rank with confidence."]}}